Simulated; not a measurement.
{"formula": "Tl5TaSe6", "space_group": "C2/m", "property": "orbital make-up of the electronic states", "method": {"name": "r²SCAN+rVV10, with Löwdin's projections of the states", "program": "our DFT code", "known_error": "In our tests on 61 crystals, our DFT code and VASP agreed within 0.05 eV on a centre and 1 point on a share nine times in ten, but another choice of orbitals often changes a share by 10 to 60% of itself, and typically moves a centre by 0.1 eV, or by 0.3 for an early metal's d and 0.7 for a metal's p."}, "notes": ["Our DFT code projects the states on free atoms' orbitals, made orthogonal by Löwdin's method, and our own script averages over energy, so counts and shares are approximate.", "A shell's centre is the mean energy of the middle 80% of its filled states, over all its element's atoms, and its marks are the means around their 10% and 90% points. Its count includes its share of the bonds, so a formally empty shell has one too.", "Energies are from the Fermi level, and states are counted down to −17 eV. A shell may have gaps between its marks, so its centre is a mean and needn't be a level. Weight in a distant band can pull a mark far out, and the centre too.", "Densities of states are of both spins, and are converged to about 5%, except beside narrow peaks and in dips. Those at the Fermi level are averaged over about 0.1 eV, so beside a steep edge they take in its tail.", "The rest of the states lies in shells that aren't named, such as most elements' outer s, or in no orbital, as between the atoms. Most metals' empty p shells aren't projected on, so their neighbours' counts and shares take in part of that weight.", "These states are calculated without spin–orbit coupling, which would split Se 4p, Ta 5d and Tl 6p."], "structure": {"cell": {"a": 7.304, "b": 12.465, "c": 7.588, "beta": 107.53}, "sites": [["Tl", "2a", 0, 0, 0], ["Tl", "4g", 0, 0.3235, 0], ["Tl", "4h", 0, 0.1632, 0.5], ["Ta", "2d", 0, 0.5, 0.5], ["Se", "4i", 0.2837, 0, 0.7186], ["Se", "8j", 0.213, 0.3542, 0.7018]], "relaxed_in": "r²SCAN+rVV10", "starting_structure": "a calculated one from the Alexandria database"}, "values": {"filled_shells": {"Tl 6s": {"electrons_per_atom": 1.7, "centre_eV": -4.89, "lower_mark_eV": -6.7, "upper_mark_eV": -0.9}, "Tl 6p": {"electrons_per_atom": 1.1, "centre_eV": null, "lower_mark_eV": null, "upper_mark_eV": -1.2}, "Ta 5d": {"electrons_per_atom": 3.6, "centre_eV": null, "lower_mark_eV": null, "upper_mark_eV": -0.6}, "Se 4p": {"electrons_per_atom": 4.4, "centre_eV": -2.58, "lower_mark_eV": -5.4, "upper_mark_eV": -0.8}}, "states_at_the_fermi_level_per_eV_per_atom": 0.25, "mean_states_per_eV_per_atom_in_ranges_from_the_fermi_level": {"−1.5 to 0 eV": 0.6, "−0.3 to 0 eV": 0.31, "0 to 0.3 eV": 0.33, "0 to 1.5 eV": 0.16}, "shares_at_the_fermi_level_percent": {"Se 4p": 55, "Tl 6s": 23, "Ta 5d": 13, "Tl 6p": 7, "the rest": 3}, "states_at_the_fermi_level_per_eV_per_atom_of_its_element": {"Tl 6s": 0.14, "Tl 6p": 0.041, "Ta 5d": 0.38, "Se 4p": 0.28}}, "ground_state": {"method": "r²SCAN+rVV10", "program": "our DFT code", "energy_above_hull_meV_per_atom": 34, "magnetic_order": "none"}, "notes_on_the_results": {"notes": ["Part of Tl 6p lies far down, among the s bands, which pull its lower mark down to −13.1 eV, and can pull its centre too, which comes out at −4.96 eV, so neither is given as a value.", "Part of Ta 5d lies far down, among the s bands, which pull its lower mark down to −9.0 eV, and can pull its centre too, which comes out at −2.97 eV, so neither is given as a value.", "Within 1.5 eV of the Fermi level the density of states, per eV and atom and averaged over about 0.1 eV, is highest (0.85) at −1.30 eV. Unaveraged, it is under 0.002, as in a gap or a very light band, from about +0.91 to +1.36 eV."]}, "run_times": {"this_property": ["Our DFT code, r²SCAN+rVV10 single point with density of states (12 atoms, 180 k-points, 1,089-point k-mesh for the density of states): 1.7 min on 16 vCPUs (Intel Xeon)."]}}